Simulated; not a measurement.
{"formula": "K2IrOs3O12", "space_group": "C2", "property": "Bader charges", "method": {"name": "r²SCAN, with Bader's analysis of the density", "program": "our DFT code", "known_error": "In our tests on over 100 crystals, our DFT code's and VASP's mean charges of an element differed by 0.01 e in the median, and by about 0.3 e at most, in perchlorates, where our DFT code's match a calculation with all the electrons."}, "notes": ["Sites are numbered by element in the order of the structure's list, and are given only where an element's atoms differ by 0.05 e or more.", "A Bader charge is not an oxidation state: in a salt it's usually smaller, and in an alloy it also counts how the atoms share the space.", "Our own script averages the atoms' charges, and gives any maximum of the density on a bond between two like atoms of a non-metal or metalloid to those atoms.", "Electrons between the atoms, as in an electride, count as an atom's unless the density has a maximum there.", "The values leave out spin–orbit coupling.", "The remaining notes are on the crystal's structure and ground state.", "Without a U, r²SCAN can turn an insulating oxide or halide with moments into a metal.", "The magnetic orders were compared without spin–orbit coupling, which is strong on Os, and can change which is lowest.", "r²SCAN can give a metal moments that are too large, or that the real one lacks, and can choose the wrong order."], "structure": {"cell": {"a": 12.228, "b": 7.186, "c": 7.1, "beta": 124.63}, "sites": [["K", "4c", 0.1241, 0, 0.3719], ["Ir", "2a", 0, 0.4519, 0], ["Os", "2b", 0, 0.4501, 0.5], ["Os", "4c", 0.2497, 0.7024, 0.0021], ["O", "4c", 0.0714, 0.4463, 0.3266], ["O", "4c", 0.1214, 0.2504, 0.6792], ["O", "4c", 0.1244, 0.6331, 0.6925], ["O", "4c", 0.1267, 0.2511, 0.0683], ["O", "4c", 0.129, 0.6459, 0.0738], ["O", "4c", 0.1854, 0.9497, 0.9348]], "relaxed_in": "r²SCAN", "starting_structure": "a calculated one from the Alexandria database"}, "values": {"mean_charges_e": {"K": 0.92, "Ir": 1.99, "Os": 2.6, "O": -0.97}, "charges_of_unlike_sites_e": {"O1": -0.95, "O2": -1.02, "O3": -0.97, "O4": -0.96, "O5": -0.92, "O6": -0.99}, "mean_basin_volumes_Å3": {"K": 23.2, "Ir": 11.7, "Os": 10.0, "O": 13.9}}, "ground_state": {"method": "r²SCAN", "program": "our DFT code", "energy_above_hull_meV_per_atom": 39, "magnetic_order": "antiferromagnetic"}, "notes_on_the_results": {"notes": ["The remaining notes are on the crystal's structure and ground state.", "The crystal's relaxation began in space group R-3m with 18 atoms in the primitive cell, and didn't keep that symmetry.", "Against the structure on which the magnetic orders were first compared, the lowest one's relaxation shifts atoms by up to 0.34 Å."]}, "run_times": {"this_property": ["Our DFT code, r²SCAN single point with Bader charges (36 atoms, 216 k-points, spin-polarised): 8.7 min on 16 vCPUs (Intel Xeon)."]}}